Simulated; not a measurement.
{"formula": "MnFe3N4", "space_group": "I-42m", "property": "band gap", "method": {"name": "HSE06, without phonons or spin–orbit coupling", "program": "dft", "known_error": "In our tests HSE06 and r²SCAN disagreed on which magnets are half-metals, as on Co₂MnSi and Co₂FeSi, and we have no test of one spin's gap against measurement."}, "notes": ["HSE06 exaggerates a metal's splitting of the spins, and can make a half-metal of one that really has no such gap, or no moments.", "The calculation keeps the crystal's symmetry, so it could miss a gap that needs orbitals or charges to order, or atoms to pair.", "The remaining notes are on the crystal's structure and ground state.", "r²SCAN can give a metal moments that are too large, or that the real one lacks, and can choose the wrong order."], "caution": "The crystal's structure or ground state is in some doubt; see the notes after the results.", "values": {"band_gap_eV": 0.0, "gap_of_one_spin_eV": 1.99}, "structure": {"cell": {"a": 4.399, "c": 8.986}, "sites": [["Mn", "2a", 0, 0, 0], ["Fe", "2b", 0, 0, 0.5], ["Fe", "4d", 0, 0.5, 0.25], ["N", "8i", 0.2534, 0.2534, 0.1228]], "relaxed_in": "r²SCAN", "starting_structure": "a calculated one from the Alexandria database"}, "ground_state": {"method": "r²SCAN", "program": "dft", "energy_above_hull_meV_per_atom": 44, "band_gap_eV": 0.0, "magnetic_order": "ferrimagnetic", "kind_of_order_is_decided_in_this_method": false}, "notes_on_the_results": {"notes": ["It is a half-metal in HSE06: the majority spin has a gap of 1.99 eV, with the Fermi level about 0.4 eV above the gap's lower edge.", "In r²SCAN it isn't a half-metal.", "The remaining notes are on the crystal's structure and ground state.", "The magnetic order is undecided, since the lowest states are too close to rank with confidence."]}, "run_times": {"this_property": ["HSE06 single point with band energies, 3 runs (8 atoms, 6×6×6 k-mesh, spin-polarised): from 37 s (bands at 1 k-point) to 65 s (bands at 6 k-points) on 16 vCPUs (Intel Xeon), summing to 2.6 min.", "PBEsol+U single point, 2 runs (8 atoms, 32 k-points, spin-polarised): 7 to 11 s each on 4 vCPUs (Intel Xeon).", "PBEsol+U search for the lowest filling of the orbitals (8 atoms, 32 k-points, spin-polarised, light settings): 21 s on 4 vCPUs (Intel Xeon).", "Together these used 45 vCPU-minutes."]}}